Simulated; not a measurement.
{"formula": "CdGa2S4", "space_group": "I-4", "property": "lattice thermal conductivity", "of": {"temperature_K": 600}, "method": {"name": "the phonons' Boltzmann equation with three-phonon, four-phonon and isotope scattering, and wave-like tunnelling between branches, on forces from r²SCAN", "program": "The DFT code, phono3py 4.13 and FourPhonon 1.3, with our own scripts for the force constants", "known_error": "In our test of r²SCAN near 300 K on 44 crystals that are bonded in three dimensions, it lay typically 13% above single crystals' measured values and 50% above polycrystals', and one in ten was off by a factor of 2."}, "notes": ["The conductivity is a mean over directions, for the perfect lattice as it is at 0 K, whether or not that survives to this temperature.", "The force constants were fitted to the forces in 206 randomly displaced supercells, with Born charges found by perturbation theory with r²SCAN.", "The strongest bonds set the cubic forces' share, which says little of a loosely held atom.", "The carriers' medians are weighted by the heat that each mode carries, and that of the free path needn't be the product of the other two. These medians follow whichever modes still carry the heat, so more scattering can raise them.", "Branches are counted from the lowest at each wavevector.", "The phonons' mesh has 1,694 wavevectors, and a listed mode's share of the heat is that of all its equivalent wavevectors together. The modes nearest Γ also stand for the longer waves that the mesh misses, so their shares, and those of the lowest frequencies, depend on the mesh. The four-phonon rates are sampled at random, so the lifetime and share of a mode that is scattered mostly that way can be far off.", "Tunnelling between branches is in the conductivity, and is left out of the shares of the heat and of the medians.", "An element's sites are numbered in the order in which the structure lists them.", "Wavevectors q are in the reciprocal axes of the conventional cell.", "The remaining notes are on the crystal's structure and ground state.", "The gap in r²SCAN is typically 20 to 30% too narrow, by our tests."], "caution": "The crystal's structure or ground state is in some doubt; see the notes after the results.", "structure": {"cell": {"a": 5.6, "c": 10.198}, "sites": [["Cd", "2a", 0, 0, 0], ["Ga", "2b", 0, 0, 0.5], ["Ga", "2c", 0, 0.5, 0.25], ["S", "8g", 0.2332, 0.2271, 0.6354]], "relaxed_in": "r²SCAN", "starting_structure": "a measured one from the Crystallography Open Database"}, "values": {"conductivity_W_per_m_K": 3.2, "conductivity_by_axis_W_per_m_K": {"a": 3.2, "b": 3.2, "c": 3.3}, "isotopically_pure_conductivity_W_per_m_K": 3.3, "conductivity_in_100_nm_grains_W_per_m_K": 1.9, "conductivity_by_axis_within_one_100_nm_grain_W_per_m_K": {"a": 1.9, "b": 1.9, "c": 2.0}, "frequency_below_which_heat_is_carried_in_100_nm_grains_cm-1": {"50%": 47, "90%": 90}, "percent_of_heat_by_the_lowest_three_branches_in_100_nm_grains": 88, "lattice_thermal_diffusivity_mm2_per_s": 1.8, "isochoric_heat_capacity_MJ_per_m3_K": 1.76, "heat_carriers": {"median_free_path_nm": 56, "median_speed_km_per_s": 2.3, "median_lifetime_ps": 20, "percent_of_heat_capacity_that_carries_half_the_heat": 0.61}, "frequency_below_which_heat_is_carried_cm-1": {"50%": 37, "90%": 67}, "percent_of_heat_by_frequency_cm-1": {"0 to 20": 18, "20 to 30": 18, "30 to 40": 17, "40 to 50": 18, "50 to 60": 13, "60 to 70": 7, "70 to 80": 1, "80 to 90": 1, "90 to 100": 2, "over 100": 4}, "percent_of_heat_by_branch": {"1": 32, "2": 31, "3": 29, "4": 1, "5": 1, "6": 3, "7 to 21": 3}, "modes_that_carry_the_most_heat": [{"branch": 3, "at": "q = (1/11, 0, 0)", "equivalent_wavevectors": 4, "frequency_cm-1": 21, "speed_km_per_s": 3.9, "lifetime_ps": 74, "percent_of_heat": 4.4}, {"branch": 1, "at": "q = (1/11, 0, 0)", "equivalent_wavevectors": 4, "frequency_cm-1": 13, "speed_km_per_s": 2.5, "lifetime_ps": 160, "percent_of_heat": 4.0}, {"branch": 3, "at": "q = (1/11, 0, 1/7)", "equivalent_wavevectors": 8, "frequency_cm-1": 32, "speed_km_per_s": 4.3, "lifetime_ps": 29, "percent_of_heat": 3.3}, {"branch": 2, "at": "q = (1/11, 0, 0)", "equivalent_wavevectors": 4, "frequency_cm-1": 15, "speed_km_per_s": 2.8, "lifetime_ps": 100, "percent_of_heat": 3.1}, {"branch": 3, "at": "q = (0, 0, 1/7)", "equivalent_wavevectors": 2, "frequency_cm-1": 18, "speed_km_per_s": 3.9, "lifetime_ps": 120, "percent_of_heat": 2.8}, {"branch": 1, "at": "q = (1/11, 0, 1/7)", "equivalent_wavevectors": 8, "frequency_cm-1": 13, "speed_km_per_s": 1.9, "lifetime_ps": 120, "percent_of_heat": 2.6}, {"branch": 2, "at": "q = (1/11, 0, 1/7)", "equivalent_wavevectors": 8, "frequency_cm-1": 21, "speed_km_per_s": 2.9, "lifetime_ps": 46, "percent_of_heat": 2.4}, {"branch": 3, "at": "q = (1/11, 1/11, 1/7)", "equivalent_wavevectors": 8, "frequency_cm-1": 42, "speed_km_per_s": 4.2, "lifetime_ps": 20, "percent_of_heat": 2.0}], "heat_capacity_weighted_anharmonic_linewidth_percent_of_frequency": 2.4, "cubic_forces_at_classical_thermal_displacements_percent_of_harmonic": 26, "four_phonon_percent_of_heat_carrying_phonons_scattering": 20, "tunnelling_percent_of_conductivity": 3}, "ground_state": {"method": "r²SCAN", "program": "dft", "energy_above_hull_meV_per_atom": 0, "magnetic_order": "none"}, "notes_on_the_results": {"notes": ["The conductivity would be 26% higher without four-phonon scattering, and 1% lower in the relaxation-time approximation.", "Our own correction for the longest sound waves, which phono3py's mesh samples poorly, gives 13% of the conductivity.", "The grains' walls are taken to scatter every phonon. The conductivity in grains includes 0.11 W/(m K) of tunnelling, which was calculated again with the walls' scattering added to the modes' widths. The values by axis within one grain include tunnelling.", "Tunnelling isn't calculated again for the mean values without four-phonon scattering and with one isotope of each element, but is held at 0.11 W/(m K).", "By the fitted force constants, the lowest optical mode at Γ is 83 cm⁻¹, moving the atoms mostly along c, with 58% of its kinetic energy on Cd, 32% on Ga (28% on Ga1) and 11% on S; and the lowest mode of the waves that double the cell, at q = (1/2, 0, 1/2), is 44 cm⁻¹, with 49% of its kinetic energy on Cd, 28% on Ga (17% on Ga2 and 11% on Ga1) and 24% on S. A mode can be low because its atoms are heavy, so these shares needn't show which atom is held most loosely.", "A separate calculation of its harmonic spectrum, by frozen waves, found no imaginary mode at its own wavevectors.", "The remaining notes are on the crystal's structure and ground state.", "Learned potentials relaxed some other structures of this formula and put them higher, and DFT didn't calculate them, so one may still be lower."]}, "run_times": {"this_property": ["Drawing of randomly displaced supercells: 2 s on 4 vCPUs (AMD EPYC).", "r²SCAN single point, 34 runs: from 6 s to 17 s (both of those: 35 atoms, 12 k-points) on 16 vCPUs, summing to 6.2 min.", "r²SCAN single point, 176 runs: from 10 s (21 atoms, 12 k-points) to 28 s (35 atoms, 9 k-points) on 4 vCPUs (AMD EPYC), summing to 55 min.", "r²SCAN DFPT permittivity and Born charges with their ground state (7 atoms, 5×5×5 k-mesh, further k-points of its own for the field's response): 14 s on 16 vCPUs (AMD EPYC).", "phono3py and FourPhonon, phonon Boltzmann transport with three-phonon scattering and randomly sampled four-phonon processes, after a fit of force constants to given forces (7 atoms, 1,694 three-phonon q-points): 4.1 min on 16 vCPUs (Intel Xeon).", "Together these used 6.5 vCPU-hours."]}}